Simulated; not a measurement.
{"formula": "Sc2I2Cl", "space_group": "C2/m", "property": "relaxed structure and formation energy", "method": {"name": "r²SCAN+rVV10", "program": "our DFT code", "known_error": "On crystals of molecules or chains in our tests, it missed measured formation enthalpies by 0.07 eV per atom and volumes by 3% on average. Its competing phases and elements may have used any of our builds. Put on one zero, their energies agreed within 0.13 meV per atom in nine of ten, but about one magnetic run in fifty ended in another state."}, "notes": ["The values with spin–orbit coupling rest on a further run, with no atom moved. All the others leave it out. In our tests on six compounds, our DFT code and VASP differed by 0.01 eV per atom on average in the coupling's effect on the formation energy.", "The hull is built from a list of measured and predicted phases of these elements, in the same method. Most of those were relaxed by a learned potential and then loosely by DFT, which in a few left the potential's cell as it was.", "In our tests the cohesive energies of 22 transition metals missed by 0.4 eV per atom on average, and a compound carries its elements' errors in proportion.", "A label such as Sc1 counts that element's sites, in the structure's order.", "The formation energy is relative to hcp Sc (ferromagnetic in r²SCAN+rVV10, unlike the real metal; the moments lower that metal by about 40 meV per Sc atom), solid I₂ and Cl₂ molecules."], "caution": "Some of these results are doubtful; see the notes after them.", "structure": {"cell": {"a": 17.217, "b": 3.77, "c": 10.749, "beta": 116.21}, "sites": [["Sc", "4i", 0.0535, 0, 0.2385], ["Sc", "4i", 0.4084, 0, -0.0168], ["I", "4i", 0.128, 0, 0.8317], ["I", "4i", 0.3872, 0, 0.5394], ["Cl", "4i", 0.183, 0, 0.1931]], "relaxed_in": "r²SCAN+rVV10", "before_relaxation": {"source": "a calculated one from the Open Quantum Materials Database", "space_group": "C2/m", "cell": {"a": 18.519, "b": 3.791, "c": 10.703, "beta": 111.16}, "sites": [["Sc", "4i", 0.069, 0, 0.229], ["Sc", "4i", 0.4243, 0, 0.0229], ["I", "4i", 0.0859, 0, 0.7662], ["I", "4i", 0.3625, 0, 0.5601], ["Cl", "4i", 0.1706, 0, 0.1248]]}}, "values": {"formation_energy_eV_per_atom": -1.473, "energy_above_hull_meV_per_atom": 6, "cohesive_energy_eV_per_atom": 4.0, "band_gap_eV": 0.62, "gap_is_direct": false, "least_direct_gap_eV": 1.03, "density_g_per_cm3": 4.02, "volume_Å3_per_atom": 31.3, "magnetic_order": "none", "formation_energy_with_spin_orbit_eV_per_atom": -1.463, "band_gap_with_spin_orbit_eV": 0.62, "least_direct_gap_with_spin_orbit_eV": 1.02, "dimensions_of_bonding": 1, "is_polar": false, "nearest_neighbours_Å": {"Sc–Cl": 2.48, "Sc–I": 2.85}, "neighbours": {"Sc1": "1 Cl at 2.48 Å, 3 I (2 at 2.85 and 1 at 2.87 Å) and 4 Sc (2 at 3.32 and 2 at 3.36 Å)", "Sc2": "2 Cl at 2.64 Å (91° apart), 2 I at 3.00 Å and 5 Sc (1 at 3.01, 2 at 3.32 and 2 at 3.36 Å)", "I1": "3 Sc (1 at 2.87 and 2 at 3.00 Å)", "I2": "2 Sc at 2.85 Å (83° apart)", "Cl": "3 Sc (1 at 2.48 and 2 at 2.64 Å)"}, "lowest_mixture_of_other_formulas": [{"formula": "Sc12I25", "space_group": "P-1", "share_of_atoms": 0.592, "formation_energy_eV_per_atom": -1.326, "structure_is_from": "the Materials Project"}, {"formula": "Sc2Cl3", "space_group": "C2/m", "share_of_atoms": 0.333, "formation_energy_eV_per_atom": -2.083, "structure_is_by_analogy": true}, {"formula": "Sc", "share_of_atoms": 0.075}], "energy_above_that_mixture_meV_per_atom": 6}, "notes_on_the_results": {"notes": ["DFT reaches this structure both by itself and after a learned potential has taken the relaxation's first steps. No distortion of lower symmetry was looked for, except any that an order of spins or orbitals brings, so the crystal may be unstable against one.", "With a gap as narrow as this crystal's, r²SCAN+rVV10 can put the wrong valley lowest, as it does in Ge.", "The crystal's relaxation moved far from the starting structure.", "Through its 3 I and 1 Cl, Sc1 shares corners with 6 Sc (Sc–Cl/I–Sc 70 to 83°). Through its 2 I and 2 Cl, Sc2 shares edges with 2 Sc, and corners with 4 Sc (Sc–Cl/I–Sc 70 to 81°).", "The strongest bonds, judged by their lengths, form chains, and the shortest contact between those is I–Cl at 3.83 Å.", "No moments survive from a start with parallel spins.", "The band gap is indirect, from Γ to a point near k = (0.01, 0.44, −0.5). The least direct gap lies at a point near k = (0.01, 0.44, −0.5). Here k is in the reciprocal axes of the conventional cell.", "At its size, the gap in r²SCAN+rVV10 is typically 20 to 40% too narrow, by our tests, and can be under half the real one."]}, "run_times": {"relaxation_and_ground_state": ["The learned potential PET-MAD, first guess at the structure, which DFT may not use (10 atoms): 13 s on 4 vCPUs (Intel Xeon).", "Our DFT code, r²SCAN+rVV10 single point, 3 runs (10 atoms): from 16 s (54 k-points) to 39 s (36 k-points, spin-polarised) on 4 vCPUs (Intel Xeon), summing to 89 s.", "Our DFT code, r²SCAN+rVV10 single point, 2 runs (10 atoms, 160 k-points): 6 to 18 s each on 16 vCPUs.", "Our DFT code, r²SCAN+rVV10 relaxation, 5 runs (10 atoms): from 6 s (60 k-points, 2 steps) to 26 s (60 k-points, 10 steps) on 16 vCPUs, summing to 66 s.", "Our DFT code, r²SCAN+rVV10 single point with band energies, 3 runs (10 atoms, 81 k-points): from 5 s (bands at 30 k-points) to 16 s (bands at 37 k-points) on 16 vCPUs, summing to 36 s.", "Our DFT code, r²SCAN+rVV10+SOC single point with band energies (10 atoms, 54 k-points, bands at 10 k-points): 12 s on 16 vCPUs (AMD EPYC).", "Together these used 44 vCPU-minutes."]}}